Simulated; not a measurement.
{"formula": "SnS2", "space_group": "P-3m1", "property": "an insulator's quasiparticle gap, as photoemission measures it", "method": {"name": "a repeat of G₀W₀, starting from the crystal as relaxed in r²SCAN+rVV10", "program": "VASP 6.6.1", "settings": {"start": "r²SCAN"}, "as_run": ["G₀W₀ was repeated only on a coarser k-mesh and with the smaller bases, with no estimate of the repeat's own error. The corrections for finer meshes and for the largest basis are our DFT code's in both results, and are unchecked."], "by_quantity": ["band gap, least direct gap: G₀W₀ from r²SCAN"], "the_first_calculation_in_general": "One step of many-body perturbation theory corrects a starting functional's band edges for screened exchange and correlation. Excitons, phonons and spin–orbit coupling, which usually lower absorption edges, are left out. Started from r²SCAN it averaged 0.1 eV above 24 simple solids' measured gaps, and started from HSE06 0.3, scattering by 0.2. From r²SCAN, shallow filled d levels left gaps too narrow, by 1.4 eV in CuCl and 0.5 in ZnO, probably partly because our basis is incomplete. Our DFT code calculates the quasiparticle levels. Our own scripts extrapolate them in plane waves and k-points, interpolate the corrections onto the crystal's denser bands, and for heavy atoms may estimate spin–orbit coupling from its effect in r²SCAN."}, "caution": "Some of these results are doubtful; see the notes after them.", "values": {"band_gap_by_G₀W₀_from_r²SCAN_in_eV": 2.64, "least_direct_gap_by_G₀W₀_from_r²SCAN_in_eV": 3.04, "excess_of_the_least_direct_gap_over_the_band_gap_by_G₀W₀_from_r²SCAN_in_eV": 0.39}, "structure": {"cell": {"a": 3.661, "c": 5.965}, "sites": [["Sn", "1a", 0, 0, 0], ["S", "2d", "1/3", "2/3", 0.2455]], "relaxed_in": "r²SCAN+rVV10", "starting_structure": "a measured one from the Crystallography Open Database"}, "notes_on_the_results": {"notes": ["VASP repeated G₀W₀ from r²SCAN on the ground state's structure, with its own PAW files, on 64 k-points. A band edge lies off that mesh, so the two codes are taken to differ there as they do on it. VASP also repeated the runs that extrapolate the basis, up to a cutoff of 260 eV in the screening, on a coarse mesh. The corrections for finer meshes and higher cutoffs are our DFT code's.", "Band gap by G₀W₀: 2.64 eV with VASP's runs in place of those of our DFT code, against 2.59 from our DFT code alone. The least direct gap is 3.04 eV, against 2.98.", "G₀W₀ was repeated only on a coarser k-mesh and with the smaller bases, with no estimate of the repeat's own error. The corrections for finer meshes and for the largest basis are our DFT code's in both results, and are unchecked."]}, "run_times": {"this_calculation": ["VASP, G₀W₀@r²SCAN quasiparticle energies with their ground state, 4 runs (3 atoms): from 39 s (9 k-points, 352 bands, 165 eV screening cutoff) to 3.0 min (4×4×4 k-mesh, 176 bands, 100 eV screening cutoff) on 16 vCPUs (AMD EPYC), summing to 5.7 min."]}}